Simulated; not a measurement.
{"formula": "Er2OS2", "space_group": "P2_1/c", "property": "phonon spectrum", "method": {"name": "harmonic phonons by finite displacements in r²SCAN", "program": "Our DFT code for the forces and phonopy 4.13 for the interpolation, with our own scripts for the force constants and sums", "known_error": "In our tests of r²SCAN on insulators without moments, the highest optical frequency at Γ, without any longitudinal shift, was typically 1.3% from the measured one (91 crystals) and the entropy at 298 K 1.2% (62), with nine in ten within about 6 and 4%, but one soft polar mode was 30% too low."}, "notes": ["The force constants are from frozen waves at 8 distinct wavevectors, on a superlattice that is at least 13 Å across.", "The LO–TO splitting is from Born charges and ε∞ found by perturbation theory in our DFT code with r²SCAN.", "The sums over the modes are given whether or not the crystal survives to each temperature, and leave out anharmonicity and thermal expansion.", "The sums also lack the part of the 4f electrons that are held in the core.", "An instability between the calculated wavevectors could be missed, as could a weak one to a uniform strain.", "The Debye temperature is that of a Debye spectrum with the same mean frequency, and can lie far from the usual one, which rests on the sound waves.", "The dispersion's lines are in the reciprocal axes of the conventional cell, and run from Γ up to the wave that doubles the primitive cell. A point with * is interpolated, which is least sure for the lowest branches, and can make a real mode imaginary. At ζ = 0 the longitudinal modes have their shift for that direction.", "Wavevectors q are in the reciprocal axes of the conventional cell.", "Our tests of these vibrations against measurement had no crystal with a partly filled 4f shell in the core.", "The remaining notes are on the crystal's structure and ground state.", "Er is calculated as trivalent, with its 4f electrons held in the core, so their moment and levels are left out. Its PAW file is pslibrary's, regenerated with an added f projector that was set by agreement with VASP.", "The gap in r²SCAN is usually too narrow, but the 4f levels that are left out, above all Pr's and Tb's, can really lie inside a wide gap, and make the real one narrower still."], "values": {"has_imaginary_modes": false, "highest_frequency_cm-1": 539, "optical_frequencies_at_gamma_cm-1": [66, 67, 79, 80, 83, 95, 96, 101, 104, 107, 113, 119, 121, 126, 131, 141, 143, 152, 156, 158, 174, 180, 184, 193, 194, 195, 206, 207, 213, 224, 225, 228, 236, 242, 246, 246, 246, 268, 275, 285, 288, 288, 294, 311, 319, 395, 402, 402, 407, 429, 436, 437, 445, 476, 478, 492, 539], "frequencies_at_zone_boundary_cm-1": {"q = (1/2, 0, 0)": [48, 48, 49, 60, 69, 73, 80, 88, 95, 98, 99, 100, 103, 109, 110, 110, 132, 136, 137, 141, 156, 158, 162, 170, 178, 186, 186, 191, 204, 210, 210, 220, 221, 224, 230, 241, 248, 252, 261, 268, 274, 274, 285, 286, 293, 302, 317, 319, 394, 400, 403, 409, 430, 436, 437, 468, 478, 494, 504, 538], "q = (0, 0, 1/2)": [52, 52, 57, 57, 77, 77, 91, 91, 95, 95, 99, 99, 107, 107, 121, 121, 125, 125, 138, 138, 145, 145, 181, 181, 188, 188, 191, 191, 206, 206, 214, 214, 225, 225, 238, 238, 242, 242, 262, 262, 274, 274, 281, 281, 304, 304, 308, 308, 404, 404, 404, 404, 432, 432, 453, 453, 484, 484, 523, 523], "q = (1/2, 0, 1/2)": [57, 57, 63, 63, 75, 75, 83, 83, 98, 98, 101, 101, 114, 114, 120, 120, 129, 129, 133, 133, 142, 142, 168, 168, 189, 189, 194, 194, 205, 205, 214, 214, 230, 230, 234, 234, 252, 252, 265, 265, 268, 268, 276, 276, 296, 296, 316, 316, 403, 403, 406, 406, 424, 424, 458, 458, 482, 482, 524, 524], "q = (1/2, 1/2, 0)": [60, 60, 66, 66, 72, 72, 90, 90, 92, 92, 101, 101, 107, 107, 120, 120, 133, 133, 136, 136, 140, 140, 166, 166, 180, 180, 191, 191, 207, 207, 210, 210, 222, 222, 225, 225, 257, 257, 268, 268, 273, 273, 285, 285, 300, 300, 323, 323, 401, 401, 411, 411, 431, 431, 456, 456, 472, 472, 527, 527], "q = (0, 1/2, 0)": [60, 60, 61, 61, 80, 80, 83, 83, 93, 93, 104, 104, 107, 107, 118, 118, 125, 125, 138, 138, 144, 144, 163, 163, 181, 181, 195, 195, 202, 202, 216, 216, 221, 221, 230, 230, 252, 252, 271, 271, 272, 272, 290, 290, 294, 294, 322, 322, 401, 401, 413, 413, 429, 429, 456, 456, 479, 479, 527, 527], "q = (1/2, 1/2, 1/2)": [61, 61, 69, 69, 73, 73, 89, 89, 95, 95, 97, 97, 113, 113, 115, 115, 132, 132, 134, 134, 159, 159, 164, 164, 185, 185, 185, 185, 206, 206, 214, 214, 227, 227, 236, 236, 256, 256, 265, 265, 266, 266, 287, 287, 304, 304, 307, 307, 399, 399, 403, 403, 434, 434, 443, 443, 499, 499, 522, 522], "q = (0, 1/2, 1/2)": [65, 65, 69, 69, 71, 71, 91, 91, 96, 96, 97, 97, 105, 105, 109, 109, 134, 134, 136, 136, 160, 160, 166, 166, 182, 182, 187, 187, 204, 204, 214, 214, 226, 226, 231, 231, 261, 261, 269, 269, 272, 272, 282, 282, 297, 297, 310, 310, 398, 398, 404, 404, 435, 435, 444, 444, 500, 500, 521, 521]}, "dispersion_cm-1": {"(ζ, 0, 0)": {"ζ = 0": [0, 0, 0, 66, 67, 79, 80, 84, 95, 96, 101, 104, 107, 113, 119, 121, 126, 131, 143, 143, 152, 158, 162, 175, 180, 184, 195, 195, 205, 206, 207, 224, 225, 228, 236, 242, 244, 246, 246, 268, 274, 275, 288, 288, 294, 301, 311, 319, 395, 402, 402, 409, 429, 436, 437, 472, 478, 492, 506, 539], "ζ = 1/4*": [25, 29, 45, 65, 65, 71, 85, 87, 90, 96, 100, 104, 107, 110, 111, 117, 134, 137, 140, 143, 145, 162, 164, 169, 180, 184, 191, 193, 204, 206, 212, 222, 223, 224, 235, 240, 245, 249, 255, 268, 274, 274, 287, 287, 293, 301, 314, 319, 394, 401, 402, 409, 429, 436, 437, 470, 478, 493, 505, 538], "ζ = 1/2": [48, 48, 49, 60, 69, 73, 80, 88, 95, 98, 99, 100, 103, 109, 110, 110, 132, 136, 137, 141, 156, 158, 162, 170, 178, 186, 186, 191, 204, 210, 210, 220, 221, 224, 230, 241, 248, 252, 261, 268, 274, 274, 285, 286, 293, 302, 317, 319, 394, 400, 403, 409, 430, 436, 437, 468, 478, 494, 504, 538]}, "(0, ζ, 0)": {"ζ = 0": [0, 0, 0, 67, 67, 79, 80, 83, 95, 96, 101, 105, 107, 114, 119, 121, 126, 131, 141, 143, 152, 156, 158, 174, 180, 184, 193, 195, 195, 207, 213, 215, 225, 228, 236, 241, 246, 246, 246, 268, 275, 285, 288, 288, 288, 294, 319, 324, 402, 402, 407, 413, 429, 437, 445, 463, 476, 492, 497, 539], "ζ = 1/4*": [33, 34, 56, 69, 77, 79, 81, 81, 87, 95, 96, 98, 106, 113, 120, 121, 129, 132, 136, 139, 146, 155, 165, 168, 178, 185, 186, 197, 198, 207, 214, 219, 222, 224, 231, 233, 245, 256, 256, 268, 275, 282, 286, 289, 290, 297, 321, 323, 401, 401, 408, 418, 423, 437, 445, 468, 476, 479, 513, 536], "ζ = 1/2": [60, 60, 61, 61, 80, 80, 83, 83, 93, 93, 104, 104, 107, 107, 118, 118, 125, 125, 138, 138, 144, 144, 163, 163, 181, 181, 195, 195, 202, 202, 216, 216, 221, 221, 230, 230, 252, 252, 271, 271, 272, 272, 290, 290, 294, 294, 322, 322, 401, 401, 413, 413, 429, 429, 456, 456, 479, 479, 527, 527]}, "(0, 0, ζ)": {"ζ = 0": [0, 0, 0, 66, 67, 79, 80, 83, 95, 96, 101, 104, 107, 113, 119, 121, 126, 131, 143, 147, 152, 158, 173, 180, 181, 184, 194, 195, 195, 206, 207, 216, 224, 225, 228, 240, 242, 246, 246, 268, 275, 282, 288, 288, 294, 295, 311, 319, 395, 402, 402, 429, 434, 436, 437, 463, 478, 492, 495, 539], "ζ = 1/4*": [29, 33, 55, 64, 67, 79, 80, 90, 91, 97, 98, 104, 108, 113, 116, 119, 126, 126, 140, 145, 147, 155, 176, 179, 182, 183, 193, 199, 204, 205, 210, 218, 219, 226, 236, 239, 240, 243, 247, 267, 276, 282, 282, 284, 297, 299, 309, 316, 397, 403, 403, 416, 430, 441, 447, 455, 480, 490, 506, 535], "ζ = 1/2": [52, 52, 57, 57, 77, 77, 91, 91, 95, 95, 99, 99, 107, 107, 121, 121, 125, 125, 138, 138, 145, 145, 181, 181, 188, 188, 191, 191, 206, 206, 214, 214, 225, 225, 238, 238, 242, 242, 262, 262, 274, 274, 281, 281, 304, 304, 308, 308, 404, 404, 404, 404, 432, 432, 453, 453, 484, 484, 523, 523]}}, "density_of_states": {"bin_width_cm-1": 40, "percent_of_modes": [1, 9, 16, 10, 10, 13, 10, 9, 1, 1, 9, 4, 3, 2]}, "mean_frequency_cm-1": 231, "mean_frequency_by_element_cm-1": {"Er": 121, "O": 431, "S": 240}, "debye_temperature_of_the_mean_frequency_K": 442, "widest_gap_cm-1": 70, "branch_groups": [{"branches": 48, "range_cm-1": [0, 324], "kinetic_energy_percent": {"Er": 49, "S": 49}}, {"branches": 12, "range_cm-1": [394, 539], "kinetic_energy_percent": {"O": 92}}], "zero_point_energy_meV_per_atom": 42.9, "vibrational_free_energy_meV_per_atom": {"50 K": 42, "100 K": 39, "200 K": 24, "298 K": -1, "600 K": -117, "1000 K": -331}, "vibrational_entropy_J_per_K_mol_atoms": {"50 K": 2.8, "100 K": 8.9, "200 K": 20.1, "298 K": 28.4, "600 K": 44.7, "1000 K": 57.1}, "isochoric_heat_capacity_J_per_K_mol_atoms": {"50 K": 5.6, "100 K": 12.5, "200 K": 19.4, "298 K": 22.0, "600 K": 24.1, "1000 K": 24.6}, "isochoric_specific_heat_at_298_K_J_per_g_K": 0.266, "mean_on_site_force_constant_N_per_m": {"Er": 178, "O": 182, "S": 117}, "rms_displacement_along_one_axis_at_298_K_Å": {"Er": 0.074, "O": 0.076, "S": 0.083}, "rms_displacement_along_one_axis_at_0_K_Å": {"Er": 0.032, "O": 0.052, "S": 0.05}, "rms_displacement_by_axis_at_298_K_Å": {"Er": {"a": 0.075, "b": 0.073, "c": 0.074}, "O": {"a": 0.076, "b": 0.076, "c": 0.077}, "S": {"a": 0.083, "b": 0.08, "c": 0.084}}}, "structure": {"cell": {"a": 8.181, "b": 6.801, "c": 6.789, "beta": 99.55}, "sites": [["Er", "4e", 0.0753, 0.1453, 0.3236], ["Er", "4e", 0.3608, 0.5534, 0.2501], ["O", "4e", 0.1164, 0.087, 0.6499], ["S", "4e", 0.1809, 0.6321, 0.5786], ["S", "4e", 0.4242, 0.2227, 0.4694]], "relaxed_in": "r²SCAN", "starting_structure": "a calculated one from the Materials Project"}, "ground_state": {"method": "r²SCAN", "program": "our DFT code", "energy_above_hull_meV_per_atom": 16, "magnetic_order_without_4f_moments": "none"}, "notes_on_the_results": {"notes": ["The optical frequencies at Γ are without the shift of the longitudinal modes, which takes none above the highest.", "The zone's boundary is listed only where a wave doubles the cell. The softest mode there has 85% of its kinetic energy on Er and 14% on S, and moves the atoms mostly along c."]}, "run_times": {"this_property": ["Our DFT code, r²SCAN single point (20 atoms, 48 k-points): 29 s on 4 vCPUs (AMD EPYC).", "Our DFT code, r²SCAN single point, 138 runs: from 10 s (20 atoms, 48 k-points) to 45 s (40 atoms, 24 k-points) on 16 vCPUs (AMD EPYC), summing to 63 min.", "Our DFT code, r²SCAN DFPT permittivity and Born charges with their ground state (20 atoms, 30 k-points, 96-point k-mesh for the field's response in a reduced basis): 3.1 min on 16 vCPUs (AMD EPYC).", "phonopy, phonon spectrum and thermal properties from given force constants (20 atoms): 5 s on 4 vCPUs (AMD EPYC).", "phonopy, phonon density of states from given force constants (20 atoms): 3 s on 4 vCPUs (AMD EPYC).", "phonopy, phonon dispersion from given force constants (20 atoms): 2 s on 4 vCPUs (AMD EPYC).", "Together these used 18 vCPU-hours."]}}